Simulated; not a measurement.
{"formula": "Sc4MgRh2Ga", "space_group": "R-3m", "property": "plasma frequency and Fermi velocity", "method": {"name": "r²SCAN", "program": "The DFT code and BoltzTraP2 26.3.1", "known_error": "In our tests on 28 metals, its plasma frequencies missed the measured ones by 13% in the median and were mostly too high, most of all in the magnets Fe and FeSn, at 1.7 and 2.6 times the measured."}, "notes": ["BoltzTraP2 interpolated the bands from 396 irreducible k-points. The sums over the Fermi surface are at 300 K, without spin–orbit coupling. The plasma frequency is Drude's, unscreened. All electrons are taken to have one mean free path λ, which isn't calculated. Correlations that make electrons heavier are left out."], "structure": {"cell": {"a": 4.677, "c": 23.164}, "sites": [["Sc", "6c", 0, 0, 0.1274], ["Sc", "6c", 0, 0, 0.378], ["Mg", "3a", 0, 0, 0], ["Rh", "6c", 0, 0, 0.2536], ["Ga", "3b", 0, 0, 0.5]], "relaxed_in": "r²SCAN", "starting_structure": "a calculated one from the Alexandria database"}, "values": {"plasma_frequency_eV": 3.33, "rms_fermi_velocity_1e5_m_per_s": 3.84, "resistivity_times_mean_free_path_1e-16_ohm_m2": 17.9, "lowest_plasma_frequency_eV": 2.97, "highest_plasma_frequency_eV": 3.49, "resistivity_times_mean_free_path_along_best_axis_1e-16_ohm_m2": 16.6, "resistivity_times_mean_free_path_along_worst_axis_1e-16_ohm_m2": 21.0}, "ground_state": {"method": "r²SCAN", "program": "dft", "energy_above_hull_meV_per_atom": 89, "magnetic_order": "none"}, "notes_on_the_results": {"notes": ["The plasma frequency is 3.49 eV in the ab plane and 2.97 along c, with a root mean square of 3.33. On their own k-mesh, these sums have 0.52 states per eV and atom at the Fermi level.", "The resistivity times λ is 16.6 × 10⁻¹⁶ Ω m² in the ab plane and 21.0 along c, with a harmonic mean of 17.9."]}, "run_times": {"this_property": ["r²SCAN single point with band energies, 2 runs (8 atoms, 338 k-points): 13 s (bands at 58 k-points) and 18 s (bands at 144 k-points) on 4 vCPUs (AMD EPYC).", "r²SCAN single point with band energies, 3 runs (8 atoms, 338 k-points): from 14 s (bands at 320 k-points) to 15 s (bands at 396 k-points) on 16 vCPUs (AMD EPYC), summing to 44 s.", "BoltzTraP2, band interpolation and Boltzmann transport, 3 runs (8 atoms, 5 bands): from 3 s (58 irreducible k-points) to 4 s (396 irreducible k-points) on 4 vCPUs (AMD EPYC), summing to 10 s.", "Together these used 14 vCPU-minutes."]}}